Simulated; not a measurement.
{"formula": "Ti4Pd", "space_group": "I4/mmm", "property": "relaxed structure and formation energy", "method": {"name": "r²SCAN", "program": "dft", "known_error": "On alloys and other crystals with few anions or none in our tests, it missed measured formation enthalpies by 0.05 eV per atom and volumes by 1.5% on average. Its competing phases and elements may have used any of our builds. Put on one zero, their energies agreed within 0.13 meV per atom in nine of ten, but about one magnetic run in fifty ended in another state."}, "notes": ["A learned potential took the relaxation's first steps, and DFT finished it. No distortion of lower symmetry was looked for, except any that an order of spins or orbitals brings, so the crystal may be unstable against one.", "The hull is built from a list of measured and predicted phases of these elements, in the same method. Most of those were relaxed by a learned potential and then loosely by DFT, which in a few left the potential's cell as it was.", "In our tests the cohesive energies of 22 transition metals missed by 0.4 eV per atom on average, and a compound carries its elements' errors in proportion.", "The states at the Fermi level are averaged over about 0.1 eV.", "A label such as Ti1 counts that element's sites, in the structure's order.", "The formation energy is relative to ω-Ti (lower in r²SCAN than its usual form) and fcc Pd (ferromagnetic in r²SCAN, unlike the real metal; the moments lower that metal by about 10 meV per Pd atom).", "r²SCAN can give a metal moments that are too large, or that the real one lacks, and can choose the wrong order."], "caution": "Some of these results are doubtful; see the notes after them.", "structure": {"cell": {"a": 3.168, "c": 16.468}, "sites": [["Ti", "4e", 0, 0, 0.1977], ["Ti", "4e", 0, 0, 0.4031], ["Pd", "2a", 0, 0, 0]], "relaxed_in": "r²SCAN", "before_relaxation": {"source": "a calculated one from the Materials Project", "space_group": "I4/mmm", "cell": {"a": 2.989, "c": 18.818}, "sites": [["Ti", "4e", 0, 0, 0.1952], ["Ti", "4e", 0, 0, 0.4045], ["Pd", "2a", 0, 0, 0]]}}, "values": {"formation_energy_eV_per_atom": -0.234, "energy_above_hull_meV_per_atom": 39, "cohesive_energy_eV_per_atom": 4.8, "band_gap_eV": 0.0, "states_at_fermi_level_per_eV_per_atom": 0.87, "unenhanced_sommerfeld_coefficient_mJ_per_K2_per_mol_of_atoms": 2.05, "density_g_per_cm3": 5.98, "volume_Å3_per_atom": 16.53, "magnetic_order": "antiferromagnetic", "kind_of_order_is_decided_in_this_method": true, "net_moment_μB_per_formula_unit": 0.0, "dimensions_of_bonding": 3, "is_polar": false, "nearest_neighbours_Å": {"Ti–Pd": 2.75, "Ti–Ti": 2.79}, "neighbours": {"Ti1": "13 Ti (8 at 2.79 to 2.83 and 5 at 3.17 to 3.38 Å) and 1 Pd at 3.26 Å", "Ti2": "4 Pd at 2.75 Å and 10 Ti (4 at 2.79 and 6 at 3.17 to 3.38 Å)", "Pd": "10 Ti (8 at 2.75 and 2 at 3.26 Å) and 4 Pd at 3.17 Å"}, "lowest_mixture_of_other_formulas": [{"formula": "Ti3Pd", "space_group": "Pm-3n", "share_of_atoms": 0.8, "formation_energy_eV_per_atom": -0.342, "structure_is_from": "the Materials Project"}, {"formula": "Ti", "share_of_atoms": 0.2}], "energy_above_that_mixture_meV_per_atom": 39}, "notes_on_the_results": {"notes": ["The crystal's relaxation moved far from the starting structure.", "Another structure of this formula, one from the Materials Project in space group I4/mmm too, with much the same sites, lies 19 meV per atom above the crystal.", "In its magnetic order, a distortion strains the crystal by up to 0.7%, which is averaged out in the structure that is given."]}, "run_times": {"relaxation_and_ground_state": ["r²SCAN single point, 23 runs: from 3 s (5 atoms, 400 k-points, light settings) to 2.0 min (10 atoms, 512 k-points, spin-polarised) on 4 vCPUs, summing to 7.4 min.", "r²SCAN single point, 2 runs (10 atoms, spin-polarised, light settings): 13 s (288 k-points) and 33 s (196 k-points) on 16 vCPUs.", "r²SCAN relaxation, 2 runs (5 atoms, spin-polarised): 26 s (484 k-points, 8 steps) and 27 s (576 k-points, 5 steps) on 4 vCPUs.", "r²SCAN relaxation (10 atoms, 280 k-points, spin-polarised, 8 steps): 18 s on 16 vCPUs (AMD EPYC).", "r²SCAN relaxation (10 atoms, 280 k-points, spin-polarised, 7 steps): 4 s on one H100 GPU.", "r²SCAN single point, 4 runs (10 atoms, spin-polarised): from 59 s (200 k-points, light settings) to 13 min (512 k-points) on 4 vCPUs, summing to 20 min.", "r²SCAN single point with band energies (10 atoms, 512 k-points, bands at 238 k-points, spin-polarised): 1.9 min on 16 vCPUs (Intel Xeon).", "Together these used 2.7 vCPU-hours and 4 s of an H100."]}}